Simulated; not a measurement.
{"material": "ScSi on GaP(001)", "family": "semiconductors under one contact", "design": {"semiconductor": "GaP", "face": "(001)", "contact": "ScSi"}, "name": "ScSi on GaP(001)", "semiconductor": "GaP", "semiconductor_face": "(001)", "contact": "ScSi", "contact_structure": "CrB type", "contact_space_group": "Cmcm", "spin": "none, so any magnetic order is left out", "terminating_element": null, "segregated_element": null, "method": "Periodic cells of alternating semiconductor and contact, each with two interfaces and its own orientation of the contact, which takes the strain. The learned potential PET-MAD chose each cell's endings and arrangement. Our DFT code then relaxed all but the semiconductor's middle in r²SCAN (PAW, 480 eV). A barrier joins r²SCAN's Fermi level to the bulk's HSE06 band edges through the electrostatic potential in that middle, with spin–orbit coupling in the valence edge. It and the interface energy are means of the cell's two interfaces. The interface energy is against the bulk semiconductor and the strained contact, whose strain energy is the learned potential's, at the chemical potentials given, which are in the middle of any range that is left free, and against the pure element for any added atoms. That with no reservoir has each cell at the potentials that favour it least, of those that the two crystals allow. A relaxation has settled once its forces are under 0.12 eV/Å and the next step promises under 0.03 eV, or once they are under 0.35 eV/Å and two steps have gained under 0.03 eV.", "check_against_measurements": {"summary": "The calculated electron barriers were compared with 84 published values, for cleanly laid metals and a few silicides on 16 semiconductors, and their difference between two semiconductors under one contact was 0.42 eV off (root mean square), or 0.38 eV without two partly finished cases. Diamond, SiC, GaN and ZnO were then set aside, as their barriers had been 0.6 to 1.2 eV off in separate checks of changing the contact, and on the other eleven it was 0.30 eV off, against 0.58 eV for predicting none, with barriers that were 0.16 eV too low on average, and nearly 0.4 eV on ZnS, ZnTe and CdTe. The difference between two contacts on one III–V crystal was worse than predicting none, and so was that between two nitrides or other such compounds on Si or Ge. On Ge, counting a later comparison, six of the seven contacts that were calculated under 0.35 eV measure 0.49 to 0.60. The ordered alloys, InAs, GaSb, AlSb, AlP, BP, BAs, BeTe, CdSe, the polar faces of CdS, compound contacts on any of these but Si and Ge, hole barriers, interface energies and the effect of changing the face are unchecked.", "properties": {"electron barrier": {"bar": "missed, with an error in a change of 0.42 eV, against a bar of 0.40 and 1.50 for predicting no change, once two partly finished cases are counted", "least_change_taken_as_resolved": "0.45 eV"}}, "failed": {"a barrier's change between two contacts on one III–V crystal": "an error in a change of 0.22 eV, against a bar of 0.40 and 0.17 for predicting no change", "a barrier's change between two nitrides or other such compounds on Si or Ge": "an error in a change of 0.36 eV, against a bar of 0.40 and 0.26 for predicting no change"}}, "notes": ["every interface is clean and at 0 K; the search lets the outer 3 to 4 Å of each crystal mix, which for a reactive metal can take up most or all of the contact, as that may be only 11 Å thick", "the search is short and can miss the lowest arrangement, and the barriers have no image lowering or band bending", "the k-mesh is shifted to leave out the zone's centre, so states at a band's very edge aren't sampled; a negative barrier means that the Fermi level lies in the band, and its size is rough", "VASP supplied the band edges' small steps from the k-mesh to the true extrema, and the spin–orbit shift"], "caution": "Some of these results are doubtful; see the notes after them.", "electron_barrier_eV": 0.87, "hole_barrier_eV": 1.36, "hse06_band_gap_eV": 2.23, "interface_energy_J_per_m2": -0.73, "interface_energy_with_no_reservoir_J_per_m2": 0.84, "values_are": "means over the cells", "cells_without_a_result": 0, "barrier_standard_error_eV": 0.28, "barrier_standard_error_is": "from the difference between a cell's two interfaces", "chemical_potentials_against_the_elements_eV": {"Ga": -0.53, "P": -0.53, "Sc": -0.89, "Si": -0.89}, "cells": [{"contact_face": "(010)", "contact_strains_percent": [5.2, -3.4], "area_angstrom2": 74.3, "formula": "Ga40P45Sc33Si20", "electron_barrier_eV": 0.87, "hole_barrier_eV": 1.37, "interface_energy_J_per_m2": -0.77, "rough_electron_barriers_at_the_semiconductors_upper_and_lower_faces_from_the_field_in_its_middle_eV": [1.0, 0.74], "depth_of_the_deepest_atom_whose_bonding_differs_from_the_bulks_angstrom": 4.2, "k_mesh": [4, 4, 1], "largest_force_eV_per_angstrom": 0.076, "relaxation_settled": true, "thickest_mixed_layer_angstrom": 2.6, "contact_atoms": 53, "contact_atoms_over_3.6_angstrom_from_the_semiconductors": 30, "structure_from_the_learned_potential": {"lattice_angstrom": [[3.854, 7.707, 0.0], [-7.707, 3.854, 0.0], [-1.025, 0.79, 36.552]], "species": ["Si", "Si", "Si", "Si", "Si", "Sc", "Sc", "Sc", "Sc", "Sc", "Sc", "Sc", "Sc", "Sc", "Sc", "P", "P", "P", "P", "P", "Ga", "Sc", "Ga", "Ga", "Ga", "Ga", "Sc", "P", "P", "P", "P", "P", "Ga", "Ga", "Ga", "Ga", "Ga", "P", "P", "P", "P", "P", "Ga", "Ga", "Ga", "Ga", "Ga", "P", "P", "P", "P", "P", "Ga", "Ga", "Ga", "Ga", "Ga", "P", "P", "P", "P", "P", "Ga", "Ga", "Ga", "Ga", "Ga", "P", "P", "P", "P", "P", "Ga", "Ga", "Ga", "Ga", "Ga", "P", "P", "P", "P", "P", "Ga", "Ga", "Ga", "Ga", "Ga", "P", "P", "P", "P", "P", "Ga", "Ga", "Ga", "Ga", "Ga", "Sc", "P", "P", "P", "P", "P", "Sc", "Sc", "Sc", "Sc", "Sc", "Sc", "Sc", "Sc", "Sc", "Sc", "Si", "Si", "Si", "Si", "Si", "Si", "Si", "Si", "Si", "Si", "Sc", "Sc", "Sc", "Sc", "Sc", "Sc", "Sc", "Sc", "Sc", "Sc", "Si", "Si", "Si", "Si", "Si"], "cartesian_positions_angstrom": [[-6.291, 5.118, -14.426], [2.209, 6.666, -14.419], [-3.206, 7.457, -14.416], [-3.967, 2.059, -14.408], [-0.896, 4.348, -14.412], [1.799, 3.96, -13.861], [-0.509, 7.058, -13.893], [-1.274, 1.65, -13.784], [-2.806, 10.144, -13.78], [-3.582, 4.75, -13.823], [-6.184, 5.168, -11.691], [2.133, 6.6, -11.618], [-3.171, 7.437, -11.632], [-3.948, 2.062, -11.567], [-0.91, 4.41, -11.563], [1.795, 3.982, -11.307], [-0.533, 7.119, -11.371], [-1.295, 1.579, -11.093], [-3.574, 4.773, -11.235], [-2.765, 10.179, -11.058], [1.229, 2.653, -9.346], [-0.034, 0.135, -9.142], [-2.555, 2.015, -8.926], [-1.393, 9.61, -8.953], [-0.869, 5.86, -9.106], [1.671, 5.934, -8.923], [-3.799, 5.416, -8.731], [-1.929, 7.628, -7.716], [-1.976, 3.908, -7.574], [-5.691, 3.799, -7.507], [1.953, 3.971, -7.538], [1.904, 7.886, -7.41], [-0.088, 7.701, -6.132], [-3.798, 3.816, -6.052], [-3.817, 7.712, -6.158], [0.043, 0.023, -6.076], [0.011, 3.849, -6.157], [-3.854, 1.927, -4.769], [-3.854, 5.781, -4.769], [-3.854, 9.634, -4.769], [0.0, 1.927, -4.769], [0.0, 5.781, -4.769], [1.927, 5.781, -3.406], [-1.927, 1.927, -3.406], [-1.927, 5.781, -3.406], [-1.927, 9.634, -3.406], [-5.781, 5.781, -3.406], [1.927, 7.708, -2.044], [-1.927, 3.854, -2.044], [-1.927, 7.708, -2.044], [-5.781, 3.854, -2.044], [1.927, 3.854, -2.044], [-3.854, 7.708, -0.681], [0.0, 0.0, -0.681], [0.0, 3.854, -0.681], [0.0, 7.708, -0.681], [-3.854, 3.854, -0.681], [-3.854, 9.634, 0.681], [0.0, 1.927, 0.681], [0.0, 5.781, 0.681], [0.0, 9.634, 0.681], [-3.854, 5.781, 0.681], [-1.927, 5.781, 2.044], [-1.927, 9.634, 2.044], [-5.781, 5.781, 2.044], [1.927, 5.781, 2.044], [-1.927, 1.927, 2.044], [-1.927, 7.708, 3.406], [-5.781, 3.854, 3.406], [1.927, 3.854, 3.406], [1.927, 7.708, 3.406], [-1.927, 3.854, 3.406], [0.0, 3.854, 4.769], [0.0, 7.708, 4.769], [-3.854, 3.854, 4.769], [-3.854, 7.708, 4.769], [-3.854, 11.561, 4.769], [-0.021, 5.779, 6.171], [-0.044, 9.624, 6.169], [-3.802, 5.787, 6.122], [-3.81, 9.621, 6.126], [-0.038, 1.938, 6.123], [-5.77, 5.761, 7.364], [1.964, 5.805, 7.407], [-1.962, 1.991, 7.493], [-1.952, 9.607, 7.583], [-1.933, 5.771, 7.584], [-5.775, 3.926, 8.792], [-5.782, 7.648, 8.794], [1.947, 7.765, 8.827], [-1.992, 3.83, 9.009], [-2.006, 7.668, 9.073], [-0.021, 7.01, 10.141], [-0.027, 4.185, 10.267], [-3.959, 6.902, 10.275], [-4.0, 4.254, 10.294], [-7.533, 4.04, 10.325], [2.289, 5.772, 10.433], [0.394, 2.04, 12.234], [-4.911, 2.89, 12.321], [1.14, 7.445, 12.373], [-4.28, 8.246, 12.367], [-1.93, 5.205, 12.546], [-2.272, 2.499, 12.765], [-1.535, 7.888, 12.793], [-4.583, 5.546, 12.809], [-3.773, 10.923, 12.864], [0.646, 4.745, 12.901], [0.39, 2.038, 14.97], [-4.974, 2.861, 14.988], [1.162, 7.452, 15.013], [-4.229, 8.231, 15.014], [-1.918, 5.155, 15.082], [-2.288, 2.442, 15.583], [-1.527, 7.876, 15.585], [-3.834, 10.923, 15.604], [-4.622, 5.548, 15.613], [0.787, 4.743, 15.628], [-3.077, 6.713, 17.18], [2.329, 5.914, 17.174], [0.014, 9.009, 17.155], [-6.153, 4.384, 17.164], [-0.752, 3.584, 17.175], [-2.68, 9.4, 17.812], [-1.144, 0.9, 17.807], [-3.453, 3.996, 17.808], [-5.767, 7.073, 17.817], [-0.376, 6.306, 17.804], [-3.071, 6.693, 19.934], [2.326, 5.916, 19.93], [0.015, 9.001, 19.929], [-6.15, 4.38, 19.933], [-0.764, 3.59, 19.933], [-2.689, 9.408, 20.574], [-1.143, 0.899, 20.581], [-3.453, 3.987, 20.582], [-5.765, 7.072, 20.565], [-0.37, 6.293, 20.55]]}, "structure_relaxed_in_r2scan": {"lattice_angstrom": [[3.854, 7.707, 0.0], [-7.707, 3.854, 0.0], [-1.024, 0.797, 36.544]], "species": ["Si", "Si", "Si", "Si", "Si", "Sc", "Sc", "Sc", "Sc", "Sc", "Sc", "Sc", "Sc", "Sc", "Sc", "P", "P", "P", "P", "P", "Ga", "Sc", "Ga", "Ga", "Ga", "Ga", "Sc", "P", "P", "P", "P", "P", "Ga", "Ga", "Ga", "Ga", "Ga", "P", "P", "P", "P", "P", "Ga", "Ga", "Ga", "Ga", "Ga", "P", "P", "P", "P", "P", "Ga", "Ga", "Ga", "Ga", "Ga", "P", "P", "P", "P", "P", "Ga", "Ga", "Ga", "Ga", "Ga", "P", "P", "P", "P", "P", "Ga", "Ga", "Ga", "Ga", "Ga", "P", "P", "P", "P", "P", "Ga", "Ga", "Ga", "Ga", "Ga", "P", "P", "P", "P", "P", "Ga", "Ga", "Ga", "Ga", "Ga", "Sc", "P", "P", "P", "P", "P", "Sc", "Sc", "Sc", "Sc", "Sc", "Sc", "Sc", "Sc", "Sc", "Sc", "Si", "Si", "Si", "Si", "Si", "Si", "Si", "Si", "Si", "Si", "Sc", "Sc", "Sc", "Sc", "Sc", "Sc", "Sc", "Sc", "Sc", "Sc", "Si", "Si", "Si", "Si", "Si"], "cartesian_positions_angstrom": [[-6.281, 5.105, -14.422], [2.205, 6.648, -14.402], [-3.207, 7.444, -14.405], [-3.968, 2.041, -14.386], [-0.887, 4.332, -14.391], [1.809, 3.943, -13.865], [-0.521, 7.034, -13.877], [-1.274, 1.647, -13.775], [-2.801, 10.126, -13.776], [-3.57, 4.733, -13.829], [-6.173, 5.166, -11.703], [2.114, 6.613, -11.628], [-3.167, 7.448, -11.618], [-3.939, 2.045, -11.572], [-0.872, 4.39, -11.542], [1.816, 3.989, -11.311], [-0.526, 7.131, -11.362], [-1.294, 1.558, -11.075], [-3.552, 4.772, -11.251], [-2.772, 10.195, -11.062], [1.297, 2.646, -9.364], [-0.005, 0.136, -9.17], [-2.533, 2.04, -8.932], [-1.39, 9.611, -8.968], [-0.858, 5.928, -9.138], [1.668, 5.946, -8.914], [-3.776, 5.401, -8.784], [-1.932, 7.631, -7.707], [-1.972, 3.904, -7.558], [-5.699, 3.792, -7.496], [1.937, 3.979, -7.552], [1.9, 7.888, -7.422], [-0.09, 7.701, -6.145], [-3.794, 3.822, -6.066], [-3.827, 7.708, -6.19], [0.035, 0.023, -6.088], [0.001, 3.854, -6.182], [-3.854, 1.927, -4.769], [-3.854, 5.781, -4.769], [-3.854, 9.634, -4.769], [0.0, 1.927, -4.769], [0.0, 5.781, -4.769], [1.927, 5.781, -3.406], [-1.927, 1.927, -3.406], [-1.927, 5.781, -3.406], [-1.927, 9.634, -3.406], [-5.781, 5.781, -3.406], [1.927, 7.708, -2.044], [-1.927, 3.854, -2.044], [-1.927, 7.708, -2.044], [-5.781, 3.854, -2.044], [1.927, 3.854, -2.044], [-3.854, 7.708, -0.681], [0.0, 0.0, -0.681], [0.0, 3.854, -0.681], [0.0, 7.708, -0.681], [-3.854, 3.854, -0.681], [-3.854, 9.634, 0.681], [0.0, 1.927, 0.681], [0.0, 5.781, 0.681], [0.0, 9.634, 0.681], [-3.854, 5.781, 0.681], [-1.927, 5.781, 2.044], [-1.927, 9.634, 2.044], [-5.781, 5.781, 2.044], [1.927, 5.781, 2.044], [-1.927, 1.927, 2.044], [-1.927, 7.708, 3.406], [-5.781, 3.854, 3.406], [1.927, 3.854, 3.406], [1.927, 7.708, 3.406], [-1.927, 3.854, 3.406], [0.0, 3.854, 4.769], [0.0, 7.708, 4.769], [-3.854, 3.854, 4.769], [-3.854, 7.708, 4.769], [-3.854, 11.561, 4.769], [-0.019, 5.781, 6.157], [-0.032, 9.633, 6.164], [-3.812, 5.789, 6.116], [-3.802, 9.63, 6.11], [-0.035, 1.941, 6.112], [-5.78, 5.766, 7.387], [1.978, 5.808, 7.406], [-1.95, 2.007, 7.512], [-1.948, 9.625, 7.596], [-1.935, 5.776, 7.589], [-5.766, 3.931, 8.808], [-5.772, 7.674, 8.775], [1.978, 7.764, 8.798], [-1.974, 3.849, 8.998], [-2.015, 7.694, 9.056], [-0.011, 7.024, 10.082], [-0.033, 4.255, 10.292], [-3.97, 6.913, 10.288], [-3.967, 4.254, 10.318], [-7.54, 4.053, 10.332], [2.272, 5.762, 10.447], [0.353, 1.988, 12.284], [-4.943, 2.842, 12.328], [1.144, 7.398, 12.374], [-4.299, 8.235, 12.369], [-1.923, 5.188, 12.506], [-2.305, 2.478, 12.771], [-1.548, 7.867, 12.76], [-4.587, 5.511, 12.805], [-3.765, 10.901, 12.865], [0.641, 4.711, 12.908], [0.386, 2.018, 14.969], [-4.976, 2.837, 14.989], [1.157, 7.432, 15.007], [-4.217, 8.211, 15.015], [-1.934, 5.129, 15.062], [-2.297, 2.418, 15.579], [-1.536, 7.849, 15.566], [-3.835, 10.903, 15.606], [-4.622, 5.524, 15.588], [0.787, 4.722, 15.622], [-3.077, 6.684, 17.177], [2.33, 5.903, 17.179], [0.014, 8.984, 17.164], [-6.153, 4.363, 17.175], [-0.752, 3.574, 17.185], [-2.675, 9.378, 17.793], [-1.148, 0.89, 17.794], [-3.459, 3.971, 17.792], [-5.764, 7.055, 17.793], [-0.376, 6.29, 17.779], [-3.068, 6.682, 19.947], [2.325, 5.909, 19.94], [0.01, 8.989, 19.948], [-6.149, 4.371, 19.943], [-0.749, 3.593, 19.944], [-2.696, 9.398, 20.564], [-1.143, 0.895, 20.571], [-3.449, 3.971, 20.572], [-5.764, 7.059, 20.537], [-0.365, 6.291, 20.541]]}}, {"contact_face": "(010)", "contact_strains_percent": [5.2, -3.4], "area_angstrom2": 59.4, "formula": "Ga32P36Sc27Si16", "electron_barrier_eV": 0.88, "hole_barrier_eV": 1.36, "interface_energy_J_per_m2": -0.68, "rough_electron_barriers_at_the_semiconductors_upper_and_lower_faces_from_the_field_in_its_middle_eV": [1.43, 0.33], "k_mesh": [4, 4, 1], "largest_force_eV_per_angstrom": 0.103, "relaxation_settled": true, "thickest_mixed_layer_angstrom": 2.6, "contact_atoms": 43, "contact_atoms_over_3.6_angstrom_from_the_semiconductors": 24, "structure_from_the_learned_potential": {"lattice_angstrom": [[7.707, 0.0, 0.0], [0.0, 7.707, 0.0], [-3.852, -1.839, 36.376]], "species": ["Si", "Si", "Si", "Si", "Sc", "Sc", "Sc", "Sc", "Sc", "Sc", "Sc", "Sc", "P", "P", "P", "P", "Ga", "Ga", "Ga", "Ga", "Sc", "P", "P", "P", "P", "Ga", "Ga", "Ga", "Ga", "P", "P", "P", "P", "Ga", "Ga", "Ga", "Ga", "P", "P", "P", "P", "Ga", "Ga", "Ga", "Ga", "P", "P", "P", "P", "Ga", "Ga", "Ga", "Ga", "P", "P", "P", "P", "Ga", "Ga", "Ga", "Ga", "P", "P", "P", "P", "Ga", "Ga", "Ga", "Ga", "P", "P", "P", "P", "Ga", "Ga", "Sc", "Sc", "Ga", "Ga", "P", "P", "P", "P", "Sc", "Sc", "Sc", "Sc", "Sc", "Sc", "Sc", "Sc", "Si", "Si", "Si", "Si", "Si", "Si", "Si", "Si", "Sc", "Sc", "Sc", "Sc", "Sc", "Sc", "Sc", "Sc", "Si", "Si", "Si", "Si"], "cartesian_positions_angstrom": [[1.928, 3.818, -14.012], [5.787, 3.818, -14.012], [1.928, 0.027, -14.011], [5.786, 0.027, -14.01], [3.859, 5.776, -13.583], [0.004, 5.776, -13.5], [0.005, 1.922, -13.322], [3.859, 1.922, -13.327], [1.918, 3.99, -11.238], [5.791, 3.993, -11.236], [1.922, 7.566, -11.238], [5.786, 7.566, -11.236], [3.852, 5.776, -11.112], [-0.001, 5.781, -10.996], [0.006, 1.924, -10.556], [3.859, 1.925, -10.547], [1.919, 1.926, -8.957], [5.8, 1.921, -8.956], [5.022, 5.768, -8.832], [2.682, 5.788, -8.825], [7.706, 5.779, -8.488], [1.882, 0.016, -7.537], [1.879, 3.839, -7.542], [5.83, 0.007, -7.544], [5.825, 3.831, -7.54], [3.851, 3.856, -6.136], [3.856, -0.002, -6.135], [-0.002, 3.81, -6.078], [-0.001, 0.044, -6.076], [3.854, 5.781, -4.769], [3.854, 1.927, -4.769], [0.0, 5.781, -4.769], [0.0, 1.927, -4.769], [5.781, 1.927, -3.406], [5.781, 5.781, -3.406], [1.927, 1.927, -3.406], [1.927, 5.781, -3.406], [5.781, 3.854, -2.044], [5.781, 0.0, -2.044], [1.927, 3.854, -2.044], [1.927, 0.0, -2.044], [0.0, 0.0, -0.681], [0.0, 3.854, -0.681], [3.854, 0.0, -0.681], [3.854, 3.854, -0.681], [0.0, 1.927, 0.681], [0.0, 5.781, 0.681], [3.854, 1.927, 0.681], [3.854, 5.781, 0.681], [1.927, 5.781, 2.044], [1.927, 1.927, 2.044], [5.781, 5.781, 2.044], [5.781, 1.927, 2.044], [1.927, 0.0, 3.406], [1.927, 3.854, 3.406], [5.781, 0.0, 3.406], [5.781, 3.854, 3.406], [3.854, 3.854, 4.769], [3.854, 0.0, 4.769], [7.708, 3.854, 4.769], [7.708, 0.0, 4.769], [3.852, 5.779, 6.119], [3.852, 1.927, 6.143], [7.705, 5.782, 6.144], [7.707, 1.924, 6.119], [5.814, 1.924, 7.491], [1.892, 1.924, 7.494], [5.745, 5.777, 7.494], [1.96, 5.778, 7.491], [1.908, 3.849, 8.921], [5.798, 3.848, 8.924], [5.762, 7.703, 8.922], [1.944, 7.702, 8.924], [3.852, 4.558, 10.253], [0.0, 0.708, 10.254], [3.842, 1.914, 10.333], [7.691, 5.772, 10.334], [0.004, 3.115, 10.394], [3.857, 6.965, 10.397], [5.897, 5.864, 12.604], [2.043, 2.01, 12.605], [5.671, 2.011, 12.606], [1.817, 5.866, 12.606], [3.859, 3.987, 12.989], [0.006, 0.134, 12.99], [0.005, 3.902, 13.042], [3.858, 0.048, 13.042], [5.79, 5.865, 15.225], [5.78, 2.014, 15.224], [1.926, 5.865, 15.224], [1.937, 2.014, 15.225], [3.859, 3.946, 15.827], [0.005, 0.092, 15.824], [0.005, 3.935, 15.837], [3.859, 0.081, 15.836], [5.787, 0.085, 17.386], [5.783, 3.939, 17.396], [1.931, 0.085, 17.386], [1.934, 3.939, 17.396], [3.86, 5.865, 18.039], [3.859, 2.012, 18.034], [0.006, 5.865, 18.03], [0.006, 2.012, 18.034], [5.781, 0.084, 20.151], [5.785, 3.938, 20.157], [1.938, 0.084, 20.151], [1.935, 3.938, 20.157], [3.86, 5.895, 20.804], [3.86, 1.981, 20.802], [0.006, 5.907, 20.787], [0.006, 1.969, 20.786]]}, "structure_relaxed_in_r2scan": {"lattice_angstrom": [[7.707, 0.0, 0.0], [0.0, 7.707, 0.0], [-3.855, -1.848, 36.427]], "species": ["Si", "Si", "Si", "Si", "Sc", "Sc", "Sc", "Sc", "Sc", "Sc", "Sc", "Sc", "P", "P", "P", "P", "Ga", "Ga", "Ga", "Ga", "Sc", "P", "P", "P", "P", "Ga", "Ga", "Ga", "Ga", "P", "P", "P", "P", "Ga", "Ga", "Ga", "Ga", "P", "P", "P", "P", "Ga", "Ga", "Ga", "Ga", "P", "P", "P", "P", "Ga", "Ga", "Ga", "Ga", "P", "P", "P", "P", "Ga", "Ga", "Ga", "Ga", "P", "P", "P", "P", "Ga", "Ga", "Ga", "Ga", "P", "P", "P", "P", "Ga", "Ga", "Sc", "Sc", "Ga", "Ga", "P", "P", "P", "P", "Sc", "Sc", "Sc", "Sc", "Sc", "Sc", "Sc", "Sc", "Si", "Si", "Si", "Si", "Si", "Si", "Si", "Si", "Sc", "Sc", "Sc", "Sc", "Sc", "Sc", "Sc", "Sc", "Si", "Si", "Si", "Si"], "cartesian_positions_angstrom": [[1.928, 3.818, -14.026], [5.787, 3.817, -14.026], [1.929, 0.025, -14.026], [5.786, 0.025, -14.026], [3.857, 5.775, -13.603], [0.003, 5.775, -13.54], [0.004, 1.921, -13.362], [3.857, 1.922, -13.37], [1.932, 3.964, -11.278], [5.781, 3.962, -11.279], [1.932, 7.586, -11.28], [5.781, 7.587, -11.278], [3.857, 5.773, -11.13], [0.002, 5.775, -11.039], [0.004, 1.922, -10.638], [3.857, 1.921, -10.657], [1.906, 1.924, -8.982], [5.808, 1.924, -8.982], [5.031, 5.781, -8.846], [2.676, 5.78, -8.844], [7.709, 5.78, -8.573], [1.884, 0.034, -7.537], [1.884, 3.819, -7.54], [5.827, 0.033, -7.539], [5.824, 3.819, -7.542], [3.854, 3.844, -6.155], [3.856, 0.01, -6.154], [0.0, 3.81, -6.105], [0.001, 0.044, -6.104], [3.854, 5.781, -4.769], [3.854, 1.927, -4.769], [0.0, 5.781, -4.769], [0.0, 1.927, -4.769], [5.781, 1.927, -3.406], [5.781, 5.781, -3.406], [1.927, 1.927, -3.406], [1.927, 5.781, -3.406], [5.781, 3.854, -2.044], [5.781, 0.0, -2.044], [1.927, 3.854, -2.044], [1.927, 0.0, -2.044], [0.0, 0.0, -0.681], [0.0, 3.854, -0.681], [3.854, 0.0, -0.681], [3.854, 3.854, -0.681], [0.0, 1.927, 0.681], [0.0, 5.781, 0.681], [3.854, 1.927, 0.681], [3.854, 5.781, 0.681], [1.927, 5.781, 2.044], [1.927, 1.927, 2.044], [5.781, 5.781, 2.044], [5.781, 1.927, 2.044], [1.927, 0.0, 3.406], [1.927, 3.854, 3.406], [5.781, 0.0, 3.406], [5.781, 3.854, 3.406], [3.854, 3.854, 4.769], [3.854, 0.0, 4.769], [7.708, 3.854, 4.769], [7.708, 0.0, 4.769], [3.852, 5.783, 6.124], [3.852, 1.93, 6.12], [7.705, 5.783, 6.12], [7.706, 1.93, 6.124], [5.785, 1.937, 7.496], [1.919, 1.938, 7.497], [5.772, 5.791, 7.497], [1.931, 5.791, 7.496], [1.925, 3.868, 8.909], [5.775, 3.866, 8.909], [5.779, 7.721, 8.909], [1.922, 7.72, 8.909], [3.85, 4.596, 10.304], [-0.003, 0.743, 10.304], [3.854, 1.958, 10.445], [7.708, 5.813, 10.444], [-0.004, 3.152, 10.305], [3.85, 7.005, 10.304], [5.893, 5.836, 12.642], [2.04, 1.983, 12.643], [5.666, 1.982, 12.643], [1.812, 5.836, 12.643], [3.853, 3.941, 13.022], [-0.0, 0.087, 13.021], [-0.0, 3.886, 13.03], [3.853, 0.032, 13.03], [5.793, 5.844, 15.258], [5.77, 1.99, 15.258], [1.916, 5.844, 15.258], [1.939, 1.99, 15.258], [3.854, 3.927, 15.836], [0.001, 0.074, 15.836], [0.001, 3.909, 15.836], [3.854, 0.054, 15.84], [5.78, 0.068, 17.444], [5.784, 3.922, 17.438], [1.929, 0.068, 17.445], [1.925, 3.922, 17.438], [3.854, 5.848, 18.031], [3.855, 1.996, 18.023], [0.001, 5.855, 18.019], [0.001, 1.989, 18.027], [5.778, 0.072, 20.194], [5.783, 3.927, 20.181], [1.932, 0.073, 20.194], [1.928, 3.926, 20.181], [3.855, 5.868, 20.79], [3.855, 1.986, 20.786], [0.002, 5.877, 20.774], [0.001, 1.977, 20.778]]}}], "notes_on_the_results": {"notes": ["in cells 1 and 2 the two interfaces together are rich in the semiconductor's anions, as the search could choose among a face's endings and add atoms; a real contact with fewer to draw on could have another barrier", "in all of its cells the two crystals have mixed, so the interface isn't abrupt: the barrier there is that of the mixed layer found, and not of the contact's own crystal and face, and the interface energy includes the heat of that reaction, as far as this thin cell and short search let it go", "the search could add or remove atoms at the chemical potentials given, as if from a reservoir, and the interface energy includes what that gained; had the two crystals been their only source, with pure elements left over, the same cells would give 0.84 J/m², or less if those elements reacted in turn"]}, "run_times": ["structure search with the learned potential PET-MAD, 8 runs (111 to 176 atoms): 407 to 839 s each on 16 vCPUs (AMD EPYC, Intel Xeon).", "r²SCAN relaxation in our DFT code, 2 runs (111 to 138 atoms): 101 to 111 s each on 16 vCPUs (AMD EPYC).", "r²SCAN single point in our DFT code (138 atoms): 780 s on 16 vCPUs (AMD EPYC).", "r²SCAN single point in our DFT code (111 atoms): 103 s on 16 vCPUs (AMD EPYC)."]}